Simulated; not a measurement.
{"formula": "CsAm(SO4)2", "space_group": "P-3", "property": "electric field gradients and quadrupole couplings", "method": {"name": "r²SCAN", "program": "dft", "known_error": "In our tests on 74 crystals, none a known magnet or with a U, 83 quadrupole couplings lay typically 10% from the measured ones, but small ones can be far off, and in four salts with nearly degenerate d orbitals Fe's Mössbauer splittings were mostly 1.6 to 3 times too large."}, "notes": ["The gradients are for atoms at rest. Vzz is the tensor's principal value of largest size. A coupling is the size of eQVzz/h, for the isotope's tabulated quadrupole moment Q (Stone, IAEA, INDC(NDS)-0833, 2021). A site's number counts its element's sites in the structure's order.", "Spin–orbit coupling is left out, which can move the gradients at and beside Am. In our tests it moved some heavy elements' by next to nothing, and Bi's in Bi₂Se₃ by over half.", "The gradients are those of the magnetic state, whose order, uneven filling of the orbitals or slight distortion can give a site a gradient or an asymmetry that the structure's symmetry forbids. Where it makes a site's atoms differ, the largest is given. An NQR line leaves out the hyperfine field of that order, which would split it.", "The remaining notes are on the crystal's structure and ground state.", "Nearly all the compounds of Am from which the hull is built are copies of like elements' compounds, so a missing competing phase is likelier than usual.", "A partly filled 5f shell has several states in r²SCAN, and a calculation can end in one that is up to 0.1 eV per atom above the lowest, with another gap and another ranking of the magnetic orders. In our tests against measurement, r²SCAN bound trivalent americium too weakly, by about 0.8 eV for each Am atom, and tetravalent by 0.4. So it can make americium divalent where it really isn't.", "The ground state's moments on americium are the spins alone, without the orbital moments that spin–orbit coupling brings. In trivalent americium, the usual kind, the orbital moment cancels the spin, so americium may really have no moment.", "r²SCAN puts the filled 5f levels of americium too high and the empty ones too low, so the real gap may be much wider than r²SCAN's, as it was by 1.5 to 2 eV in our tests of three dioxides.", "With spin–orbit coupling a gap in r²SCAN is usually too narrow, so it needn't be nearer the real one than the gap without.", "r²SCAN can choose the wrong magnetic order, or give one to a crystal that really has none."], "values": {"sites": {"Cs": {"Vzz_1e21_V_per_m2": 5.96, "asymmetry": 0.0, "isotope": "133Cs", "quadrupole_coupling_size_MHz": 0.495, "highest_NQR_line_MHz": 0.106}, "Am": {"Vzz_1e21_V_per_m2": null}, "S": {"Vzz_1e21_V_per_m2": -2.87, "asymmetry": 0.0, "isotope": "33S", "quadrupole_coupling_size_MHz": 4.81, "highest_NQR_line_MHz": 2.4}, "O1": {"Vzz_1e21_V_per_m2": 12.7, "asymmetry": 0.0, "Vzz_axis": "along c (towards a neighbouring S)", "isotope": "17O", "quadrupole_coupling_size_MHz": 7.88, "highest_NQR_line_MHz": 2.36}, "O2": {"Vzz_1e21_V_per_m2": 13.7, "asymmetry": 0.03, "Vzz_axis": "towards a neighbouring S", "isotope": "17O", "quadrupole_coupling_size_MHz": 8.48, "highest_NQR_line_MHz": 2.54}}}, "structure": {"cell": {"a": 5.389, "c": 8.798}, "sites": [["Cs", "1a", 0, 0, 0], ["Am", "1b", 0, 0, 0.5], ["S", "2d", "1/3", "2/3", 0.2795], ["O", "2d", "1/3", "2/3", 0.1147], ["O", "6g", 0.1032, 0.3866, 0.3394]], "relaxed_in": "r²SCAN", "starting_structure": "a guess, made by putting other elements into another crystal's structure, with its cell estimated from like compounds, by learned potentials and a fit to DFT's volumes"}, "ground_state": {"method": "r²SCAN", "program": "dft", "energy_above_hull_meV_per_atom": 0, "magnetic_order": "antiferromagnetic"}, "notes_on_the_results": {"notes": ["In 10²¹ V/m², Vzz comes out as −10.1 (asymmetry 0.02) at Am. That isn't given as a value, since the f shell may be partly filled, and this calculation can't be relied on for which of its orbitals are filled.", "By Löwdin's projections, O1's p orbital along the axis of Vzz holds 1.44 electrons, and the two across it 1.75 each on average; O2's p orbital along the axis of Vzz holds 1.44 electrons, and the two across it 1.78 each on average. These counts move charge from anions to cations, so they compare only between sites with like neighbours, and to about 0.03 electron. In our tests such counts followed large changes of a gradient, but not always those of about 10%."]}, "run_times": {"this_property": ["r²SCAN single point with electric field gradients (24 atoms, 96 k-points, spin-polarised): 8.8 min on 16 vCPUs (Intel Xeon).", "r²SCAN single point (24 atoms, 96 k-points, spin-polarised): 8.6 min on 16 vCPUs (Intel Xeon).", "Together these used 4.6 vCPU-hours."]}}